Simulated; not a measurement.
{"formula": "MnO", "space_group": "R-3m", "property": "the optical frequencies, with the atoms that move in each", "method": {"name": "lattice dynamics at Γ, starting from the crystal as relaxed in PBEsol", "program": "our DFT code", "run_in": "PBEsol", "as_run": ["Our DFT code calculated the vibrations at Γ by perturbation theory in PBEsol, for the relaxed crystal, in its magnetic order."], "in_general": "The harmonic frequencies at the zone centre of the primitive cell are calculated in the ground state's own method and magnetic order, for a metal or an insulator. They leave out the longitudinal shift, anharmonicity and the rest of the zone, so they can't show that a crystal is stable. Against 15 or more crystals' measurements, r²SCAN's and HSE06's highest frequency was typically 2 or 3% off, more if soft. Our DFT code gives the force constants, or VASP the forces on displaced atoms, from which our own scripts take them. The scripts impose the crystal's symmetry and the acoustic sum rule, and find the modes."}, "notes": ["Our DFT code calculated the vibrations at Γ by perturbation theory in PBEsol, for the relaxed crystal, in its magnetic order."], "caution": "Some of these results are doubtful; see the notes after them.", "structure": {"cell": {"a": 3.144, "c": 7.271}, "sites": [["Mn", "3a", 0, 0, 0], ["O", "3b", 0, 0, 0.5]], "relaxed_in": "PBEsol", "starting_structure": "a measured one from the Crystallography Open Database"}, "values": {"lowest_optical_vibration_at_Γ_in_cm⁻¹": 19, "highest_vibration_at_Γ_without_the_longitudinal_shift_in_cm⁻¹": 281}, "notes_on_the_results": {"notes": ["Optical vibrations at Γ in cm⁻¹, each with the element that has the largest share of its kinetic energy: 19 (×2, 77% O), 281 (77% O). In a polar crystal these are the transverse frequencies.", "The lowest frequency is too near zero to tell whether the crystal would distort, since for such a vibration a real one under 20 cm⁻¹ can't be told from an imaginary one.", "Each element's frequency in cm⁻¹, if one of its atoms moved in every primitive cell, all in step, with the other atoms held, as a root mean square over sites and directions: Mn 77 and O 143. That leaves out the forces between an atom and its own copies, the nearest 3.0 Å away, so an atom that moved alone could be far faster. The root mean square of all the frequencies at Γ, with the three acoustic ones as zero, is 115 cm⁻¹."], "on_the_method": {"caveats": ["The lowest frequency is too near zero to tell whether the crystal would distort, since for such a vibration a real one under 20 cm⁻¹ can't be told from an imaginary one."]}}, "run_times": {"this_calculation": ["Our DFT code, PBEsol DFPT Γ-point phonons with their ground state, 2 runs (4 atoms, spin-polarised): 9 s (500 k-points) and 37 s (2,048 k-points) on 16 vCPUs (Intel Xeon)."]}}